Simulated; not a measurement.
{"formula": "Ba2FeCl6", "space_group": "P2_1/c", "property": "relaxed structure and formation energy", "method": {"name": "r²SCAN+U+rVV10 (U = 2.5 eV on Fe)", "program": "dft", "known_error": "On oxides and halides with a U in our tests, it missed measured formation enthalpies by 0.03 eV per atom and volumes by 2% on average. Its competing phases and elements may have used any of our builds. Put on one zero, their energies agreed within 0.13 meV per atom in nine of ten, but about one magnetic run in fifty ended in another state."}, "notes": ["A learned potential took the relaxation's first steps, and DFT finished it. No distortion of lower symmetry was looked for, except any that an order of spins or orbitals brings, so the crystal may be unstable against one.", "The hull is built from a list of measured and predicted phases of these elements, in the same method. Most of those were relaxed by a learned potential and then loosely by DFT, which in a few left the potential's cell as it was.", "The energies of the metals with a U, and of O₂, F₂ and Cl₂, each have a shift that is fitted to measured formation enthalpies.", "A label such as Cl1 counts that element's sites, in the structure's order.", "The formation energy is relative to bcc Ba, Fe's fitted energy and Cl₂'s fitted energy.", "Our list of phases has no other structure of this formula, so none was compared.", "In our tests on five chlorides and bromides, the gap in r²SCAN with a U was up to 1.5 eV too narrow.", "r²SCAN+U+rVV10 can choose the wrong magnetic order, or give one to a crystal that really has none."], "caution": "Some of these results are doubtful; see the notes after them.", "structure": {"cell": {"a": 6.549, "b": 7.896, "c": 11.362, "beta": 123.54}, "sites": [["Ba", "4e", 0.2884, 0.1026, 0.7415], ["Fe", "2a", 0, 0, 0], ["Cl", "4e", 0.1641, 0.0176, 0.2498], ["Cl", "4e", 0.2078, 0.7094, 0.0471], ["Cl", "4e", 0.3626, 0.1649, 0.0422]], "relaxed_in": "r²SCAN+U+rVV10 (U = 2.5 eV on Fe)", "before_relaxation": {"source": "a calculated one from the Alexandria database", "space_group": "P2_1/c", "cell": {"a": 6.792, "b": 8.022, "c": 11.592, "beta": 124.25}, "sites": [["Ba", "4e", 0.2835, 0.1064, 0.743], ["Fe", "2a", 0, 0, 0], ["Cl", "4e", 0.1482, 0.0213, 0.2442], ["Cl", "4e", 0.2061, 0.712, 0.0518], ["Cl", "4e", 0.3559, 0.1581, 0.0458]]}}, "values": {"formation_energy_eV_per_atom": -2.377, "energy_above_hull_meV_per_atom": 0, "band_gap_eV": 3.34, "gap_is_direct": true, "least_direct_gap_eV": 3.34, "density_g_per_cm3": 3.68, "volume_Å3_per_atom": 27.21, "magnetic_order": "antiferromagnetic", "kind_of_order_is_decided_in_this_method": true, "net_moment_μB_per_formula_unit": 0.0, "dimensions_of_bonding": 3, "is_polar": false, "nearest_neighbours_Å": {"Fe–Cl": 2.42, "Ba–Cl": 3.08}, "neighbours": {"Ba": "9 Cl (8 at 3.08 to 3.21 and 1 at 3.66 Å)", "Fe": "6 Cl (2 at 2.42, 2 at 2.51 and 2 at 2.57 Å) [FeCl₆ octahedron, angles 85 to 95°]", "Cl1": "1 Fe at 2.42 Å and 3 Ba (1 at 3.12, 1 at 3.16 and 1 at 3.66 Å)", "Cl2": "1 Fe at 2.57 Å and 3 Ba (1 at 3.15, 1 at 3.18 and 1 at 3.20 Å)", "Cl3": "1 Fe at 2.51 Å and 3 Ba (1 at 3.08, 1 at 3.15 and 1 at 3.21 Å)"}, "shortest_distances_of_other_pairs_Å": {"Ba–Fe": 3.9}, "lowest_mixture_of_other_formulas": [{"formula": "BaCl2", "space_group": "Pnma", "share_of_atoms": 0.667, "formation_energy_eV_per_atom": -2.955, "structure_is_from": "the Materials Project"}, {"formula": "FeCl2", "space_group": "C2/m", "share_of_atoms": 0.333, "formation_energy_eV_per_atom": -1.217, "structure_is_from": "the Materials Project"}], "energy_above_that_mixture_meV_per_atom": -1}, "notes_on_the_results": {"notes": ["The lowest orders that were compared lie within 1 meV per magnetic atom of each other, so in this method the crystal would order only below about 10 K, if at all, unless other pairs of spins couple more strongly.", "Through its 9 Cl, Ba shares faces with 2 Ba and 2 Fe, edges with 2 Ba and 1 Fe, and corners with 8 Ba and 1 Fe. Through its 6 Cl, Fe shares faces with 4 Ba, edges with 2 Ba, and corners with 2 Ba.", "Occupations of the d shells' natural orbitals, out of 1 for each spin, with U = 2.5 eV on Fe: Fe, majority 1.00 × 5 and minority 0.99, 0.15, 0.09, 0.03 × 2.", "The electrons with a U may settle in several states, and this is the lowest that a search found in this cell.", "The band gap is direct, at the zone-boundary point k = (0.5, 0.5, −0.5). The conduction bands are as low at the zone-boundary point k = (0, 0.5, 0), to within 0.01 eV. Here k is in the reciprocal axes of the conventional cell."]}, "run_times": {"relaxation_and_ground_state": ["The learned potential PET-OMat, first guess at the structure, which DFT may not use (18 atoms): 10 s on 4 vCPUs (AMD EPYC).", "r²SCAN+U+rVV10 single point, 12 runs (spin-polarised): from 5 s (18 atoms, 12 k-points, light settings) to 88 s (18 atoms, 80 k-points) on 16 vCPUs, summing to 4.5 min.", "r²SCAN+U+rVV10 single point, 5 runs (18 atoms, light settings): from 14 s (12 k-points) to 33 s (16 k-points, spin-polarised) on 4 vCPUs (Intel Xeon), summing to 1.8 min.", "r²SCAN+U+rVV10 search for the lowest filling of the orbitals, 2 runs (18 atoms, 6 k-points, spin-polarised, light settings): 59 s to 4.3 min each on 4 vCPUs (Intel Xeon).", "r²SCAN+U+rVV10 relaxation (18 atoms, 24 k-points, spin-polarised, 6 steps): 29 s on 16 vCPUs (Intel Xeon).", "r²SCAN+U+rVV10 single point with band energies, 2 runs (18 atoms, 80 k-points, spin-polarised): 55 s (bands at 30 k-points) and 84 s (bands at 106 k-points) on 16 vCPUs (Intel Xeon).", "Together these used 2.4 vCPU-hours."]}}